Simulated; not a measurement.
{"formula": "MnSn2NbO8", "space_group": "Cmmm", "property": "shifts of the vibrations at Γ with pressure", "method": {"name": "harmonic modes at Γ, from force constants by displacements in r²SCAN+U, in cells with 2% less and more volume, with the shape and atoms relaxed, in the same magnetic order", "program": "The DFT code, with our own scripts for the modes and their slopes", "known_error": "We haven't tested a magnet's slopes against measurement, but in 14 insulators without moments, half of 62 measured slopes, all under 10 cm⁻¹ per GPa, were met within 0.4."}, "notes": ["A Grüneisen parameter is −d ln ν/d ln V, and a slope is that times the frequency over the bulk modulus, both at zero pressure and 0 K.", "A line whose frequency is imaginary or zero is given no shift.", "In our tests, two codes' Grüneisen parameters differed by up to 0.15 for lines above 170 cm⁻¹, and mostly by up to 0.4 for those from 90 to 150, and none under 90 was compared. For a line near 90 cm⁻¹ that pressure softens fast, they were −5.9 and −4.4.", "Polar modes are taken at their transverse frequencies.", "The magnetic order lowers the symmetry, and so splits some lines. Their means are given.", "A negative frequency is an imaginary one.", "Wavevectors q are in the reciprocal axes of the conventional cell.", "The values leave out spin–orbit coupling.", "The remaining notes are on the crystal's structure and ground state.", "In our tests on oxides, the gap in r²SCAN with a U missed measured ones by 0.5 eV on average, and was about as often too wide as too narrow.", "r²SCAN+U can choose the wrong magnetic order, or give one to a crystal that really has none."], "caution": "Some of these results are doubtful; see the notes after them.", "structure": {"cell": {"a": 6.693, "b": 6.574, "c": 6.323}, "sites": [["Mn", "2a", 0, 0, 0], ["Sn", "4l", 0, 0.5, 0.2469], ["Nb", "2d", 0, 0, 0.5], ["O", "4i", 0, 0.2941, 0], ["O", "4j", 0, 0.3023, 0.5], ["O", "8o", 0.1936, 0, 0.2631]], "relaxed_in": "r²SCAN+U (U = 1.7 eV on Mn)", "starting_structure": "a calculated one from the Alexandria database"}, "values": {"highest_mode_slope_cm-1_per_GPa": null, "highest_mode_gruneisen_parameter": null, "least_gruneisen_parameter_of_modes_from_50_cm-1": null, "modes": [{"frequency_cm-1": -303, "symmetry": "B2g", "allowed_in": "Raman", "gruneisen_parameter": null, "slope_cm-1_per_GPa": null, "kinetic_energy_and_motion": "O 99%; stretches Mn–O"}, {"frequency_cm-1": 117, "symmetry": "B3u", "allowed_in": "infrared", "gruneisen_parameter": null, "slope_cm-1_per_GPa": null, "kinetic_energy_and_motion": "Mn 56%, Nb 40%"}, {"frequency_cm-1": 125, "symmetry": "B1g", "allowed_in": "Raman", "gruneisen_parameter": null, "slope_cm-1_per_GPa": null, "kinetic_energy_and_motion": "O 100%"}, {"frequency_cm-1": 134, "symmetry": "B3g", "allowed_in": "Raman", "gruneisen_parameter": null, "slope_cm-1_per_GPa": null, "kinetic_energy_and_motion": "Sn 95%"}, {"frequency_cm-1": 168, "symmetry": "B1u", "allowed_in": "infrared", "gruneisen_parameter": null, "slope_cm-1_per_GPa": null, "kinetic_energy_and_motion": "Sn 38%, Nb 34%, Mn 23%"}, {"frequency_cm-1": 192, "symmetry": "B2g", "allowed_in": "Raman", "gruneisen_parameter": null, "slope_cm-1_per_GPa": null, "kinetic_energy_and_motion": "Sn 97%"}, {"frequency_cm-1": 235, "symmetry": "B2u", "allowed_in": "infrared", "gruneisen_parameter": null, "slope_cm-1_per_GPa": null, "kinetic_energy_and_motion": "O 57%, Nb 20%"}, {"frequency_cm-1": 251, "symmetry": "B2u", "allowed_in": "infrared", "gruneisen_parameter": null, "slope_cm-1_per_GPa": null, "kinetic_energy_and_motion": "Nb 36%, Mn 28%, O 24%"}, {"frequency_cm-1": 253, "symmetry": "B3u", "allowed_in": "infrared", "gruneisen_parameter": null, "slope_cm-1_per_GPa": null, "kinetic_energy_and_motion": "O 76%"}, {"frequency_cm-1": 267, "symmetry": "B3u", "allowed_in": "infrared", "gruneisen_parameter": null, "slope_cm-1_per_GPa": null, "kinetic_energy_and_motion": "O 84%"}, {"frequency_cm-1": 284, "symmetry": "B1g", "allowed_in": "Raman", "gruneisen_parameter": null, "slope_cm-1_per_GPa": null, "kinetic_energy_and_motion": "O 100%"}, {"frequency_cm-1": 290, "symmetry": "B3u", "allowed_in": "infrared", "gruneisen_parameter": null, "slope_cm-1_per_GPa": null, "kinetic_energy_and_motion": "O 32%, Sn 30%, Nb 23%"}, {"frequency_cm-1": 297, "symmetry": "Au", "allowed_in": "neither Raman nor infrared", "gruneisen_parameter": null, "slope_cm-1_per_GPa": null, "kinetic_energy_and_motion": "O 100%"}, {"frequency_cm-1": 299, "symmetry": "B3g", "allowed_in": "Raman", "gruneisen_parameter": null, "slope_cm-1_per_GPa": null, "kinetic_energy_and_motion": "O 99%"}, {"frequency_cm-1": 304, "symmetry": "Ag", "allowed_in": "Raman", "gruneisen_parameter": null, "slope_cm-1_per_GPa": null, "kinetic_energy_and_motion": "Sn 96%"}, {"frequency_cm-1": 314, "symmetry": "B1u", "allowed_in": "infrared", "gruneisen_parameter": null, "slope_cm-1_per_GPa": null, "kinetic_energy_and_motion": "O 55%, Mn 40%; stretches Mn–O"}, {"frequency_cm-1": 327, "symmetry": "B1u", "allowed_in": "infrared", "gruneisen_parameter": null, "slope_cm-1_per_GPa": null, "kinetic_energy_and_motion": "Nb 42%, O 33%, Mn 23%"}, {"frequency_cm-1": 336, "symmetry": "B2u", "allowed_in": "infrared", "gruneisen_parameter": null, "slope_cm-1_per_GPa": null, "kinetic_energy_and_motion": "Mn 46%, Sn 24%, Nb 24%"}, {"frequency_cm-1": 402, "symmetry": "B3u", "allowed_in": "infrared", "gruneisen_parameter": null, "slope_cm-1_per_GPa": null, "kinetic_energy_and_motion": "O 85%"}, {"frequency_cm-1": 403, "symmetry": "B1g", "allowed_in": "Raman", "gruneisen_parameter": null, "slope_cm-1_per_GPa": null, "kinetic_energy_and_motion": "O 100%"}, {"frequency_cm-1": 471, "symmetry": "B3g", "allowed_in": "Raman", "gruneisen_parameter": null, "slope_cm-1_per_GPa": null, "kinetic_energy_and_motion": "O 100%"}, {"frequency_cm-1": 494, "symmetry": "B2u", "allowed_in": "infrared", "gruneisen_parameter": null, "slope_cm-1_per_GPa": null, "kinetic_energy_and_motion": "O 92%; stretches Mn–O"}, {"frequency_cm-1": 524, "symmetry": "B1u", "allowed_in": "infrared", "gruneisen_parameter": null, "slope_cm-1_per_GPa": null, "kinetic_energy_and_motion": "O 89%"}, {"frequency_cm-1": 530, "symmetry": "Ag", "allowed_in": "Raman", "gruneisen_parameter": null, "slope_cm-1_per_GPa": null, "kinetic_energy_and_motion": "O 98%; stretches Mn–O"}, {"frequency_cm-1": 543, "symmetry": "B2u", "allowed_in": "infrared", "gruneisen_parameter": null, "slope_cm-1_per_GPa": null, "kinetic_energy_and_motion": "O 96%; stretches Nb–O"}, {"frequency_cm-1": 545, "symmetry": "B3u", "allowed_in": "infrared", "gruneisen_parameter": null, "slope_cm-1_per_GPa": null, "kinetic_energy_and_motion": "O 92%; stretches Nb–O"}, {"frequency_cm-1": 548, "symmetry": "B1u", "allowed_in": "infrared", "gruneisen_parameter": null, "slope_cm-1_per_GPa": null, "kinetic_energy_and_motion": "O 98%"}, {"frequency_cm-1": 551, "symmetry": "B3g", "allowed_in": "Raman", "gruneisen_parameter": null, "slope_cm-1_per_GPa": null, "kinetic_energy_and_motion": "O 96%"}, {"frequency_cm-1": 590, "symmetry": "B2g", "allowed_in": "Raman", "gruneisen_parameter": null, "slope_cm-1_per_GPa": null, "kinetic_energy_and_motion": "O 98%; stretches Nb–O"}, {"frequency_cm-1": 648, "symmetry": "Ag", "allowed_in": "Raman", "gruneisen_parameter": null, "slope_cm-1_per_GPa": null, "kinetic_energy_and_motion": "O 99%; stretches Nb–O"}, {"frequency_cm-1": 669, "symmetry": "B1u", "allowed_in": "infrared", "gruneisen_parameter": null, "slope_cm-1_per_GPa": null, "kinetic_energy_and_motion": "O 94%; stretches Nb–O"}, {"frequency_cm-1": 685, "symmetry": "Ag", "allowed_in": "Raman", "gruneisen_parameter": null, "slope_cm-1_per_GPa": null, "kinetic_energy_and_motion": "O 99%; stretches Mn–O"}, {"frequency_cm-1": 825, "symmetry": "Ag", "allowed_in": "Raman", "gruneisen_parameter": null, "slope_cm-1_per_GPa": null, "kinetic_energy_and_motion": "O 100%; stretches Nb–O"}], "bulk_modulus_GPa": 211, "percent_change_of_axes_for_1_percent_of_volume": {"a": 0.39, "b": 0.36, "c": 0.25}}, "ground_state": {"method": "r²SCAN+U", "program": "dft", "energy_above_hull_meV_per_atom": 48, "magnetic_order": "antiferromagnetic"}, "notes_on_the_results": {"notes": ["An imaginary frequency means that in r²SCAN+U the crystal would distort along that vibration. Moving the atoms along the vibration at 303i cm⁻¹ would lower the space group to C2/m.", "No shift counts as a value, since the structure is unstable as calculated.", "Its harmonic spectrum, by frozen waves, has a mode of 347i cm⁻¹ at q = (1, 0, 1/2), so the crystal may distort at 0 K, and all of this is for the undistorted structure."]}, "run_times": {"this_property": ["r²SCAN+U relaxation in a fixed cell, 7 runs (24 atoms, 128 k-points, spin-polarised): from 35 s (3 steps) to 68 s (5 steps) on 16 vCPUs (AMD EPYC), summing to 6.2 min.", "r²SCAN+U finite-difference Γ-point phonons with their ground state, 3 runs (24 atoms, 96 k-points, spin-polarised): 20 to 27 min each on 16 vCPUs (Intel Xeon), summing to 73 min.", "Together these used 21 vCPU-hours."]}}